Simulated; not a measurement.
{"material": "amorphous Al₀.₇Zr₀.₃O₁.₆₅ on 4H-SiC", "family": "amorphous insulators on GaN and silicon carbide", "design": {"channel": "4H-SiC", "host": "Al", "guest": "Zr", "share": 0.3, "nitrogen": 0}, "what": "one cell of amorphous Al₀.₇Zr₀.₃O₁.₆₅", "formula": "Al30Zr13O71", "method": "Quenched from the melt with the learned potential PET-MAD, which also gave the vibrations, and relaxed with its cell in r²SCAN (our DFT code). The gap with vibrations is from one snapshot, so its difference from the gap at rest is noisy. A gap is at Γ. It passes over one filled level for every 20 anions, and up to as many empty ones that are spread over fewer than ten atoms. The optical permittivity is from r²SCAN in VASP.", "check_against_measurements": {"summary": "Barriers for holes were compared with 18 photoemission values from three groups, mostly of simple oxides on GaN. A change of insulator within one group's values was 0.63 eV off, against 1.03 eV for predicting no change, but among the metal oxides alone it was hardly better than predicting no change. Barriers for electrons failed the same check (1.6 eV off, no better than no change), and oxynitrides, the interface's own dipole and the other properties are unchecked.", "properties": {"barrier for holes": {"bar": "missed, with an error in a change of 0.63 eV, where 0.5 was allowed and predicting no change gives 1.03", "least_change_taken_as_resolved": "0.65 eV"}}, "failed": {"barrier for electrons": "an error in a change of 1.63 eV, against a bar of 0.50 and 1.60 for predicting no change"}}, "known_limit": "Against 12 measured cases on GaN and SiC, ten of this method's conduction edges were within about 0.8 eV, as often high as low. MgO's was about 3 eV too low, and that of an oxide of Al and Ti 1.5 eV too high. So a change in the barrier for electrons between insulators was no better than predicting none.", "caveats": ["By our own rule, a cell is partly crystallised if its cations' strongest Bragg peak is over half a perfect crystal's. Glassy ones have 0.15 to 0.4 of it, and some lie between.", "The hybrid's gaps of these glasses can miss those of real films by about 2 eV either way. Silica's is 9.9 eV against a measured 8.9 (Afanas'ev and Stesmans, 2000), and MgO's barriers on GaN are 2.3 eV for holes and 0.1 for electrons, against a measured 1.2 and 2.8 (Supardan and colleagues, 2019)."], "quench_ps": 13.8, "partly_crystallised": false, "density_g_cm3": 3.589, "optical_permittivity_zz": 3.08, "gap_ev": {"r2scan": 4.551, "hse06": 5.638, "dielectric_dependent_pbe0": 7.109, "dielectric_dependent_pbe0_with_vibrations": 6.775}, "cations": {"Al": {"anions_around": 4.233, "median_bond_angstrom": 1.783}, "Zr": {"anions_around": 6.077, "median_bond_angstrom": 2.133}}, "largest_force_left_ev_angstrom": 0.062, "structure_from_learned_potential": {"lattice_angstrom": [[11.405, 0.0, 0.0], [0.0, 11.405, 0.0], [0.0, 0.0, 11.405]], "sites_fractional": [["O", 0.7549, 0.3691, 0.1124], ["O", 0.2339, 0.0211, 0.1817], ["O", 0.6651, 0.8993, 0.2696], ["O", 0.4431, 0.8849, 0.8103], ["Al", 0.0659, 0.5357, 0.4165], ["Al", 0.5082, 0.911, 0.2499], ["Al", 0.6415, 0.0773, 0.0555], ["Al", 0.3266, 0.5483, 0.5368], ["O", 0.09, 0.8476, 0.1634], ["O", 0.766, 0.0984, 0.1532], ["O", 0.1821, 0.5859, 0.4991], ["Al", 0.6225, 0.191, 0.801], ["O", 0.7441, 0.5139, 0.8496], ["O", 0.0119, 0.3663, 0.1221], ["O", 0.5726, 0.2274, 0.0895], ["Zr", 0.8848, 0.2426, 0.1554], ["Al", 0.3572, 0.3863, 0.2972], ["O", 0.6038, 0.5028, 0.0234], ["O", 0.382, 0.2399, 0.2505], ["Al", 0.3998, 0.0246, 0.7451], ["O", 0.0928, 0.5685, 0.0466], ["Al", 0.9105, 0.2897, 0.4605], ["O", 0.8256, 0.3737, 0.5511], ["Al", 0.37, 0.5562, 0.7668], ["O", 0.0553, 0.5769, 0.2683], ["O", 0.6961, 0.54, 0.6157], ["Al", 0.8668, 0.623, 0.8988], ["O", 0.9631, 0.7435, 0.94], ["O", 0.3519, 0.6735, 0.6571], ["O", 0.3618, 0.9412, 0.6152], ["O", 0.9173, 0.219, 0.9734], ["O", 0.6895, 0.7276, 0.4293], ["O", 0.8701, 0.9507, 0.8764], ["Al", 0.6159, 0.6076, 0.9039], ["O", 0.1978, 0.2632, 0.6012], ["O", 0.1636, 0.9222, 0.4252], ["O", 0.1442, 0.001, 0.9641], ["O", 0.4761, 0.7555, 0.2475], ["O", 0.2996, 0.6303, 0.1139], ["Al", 0.4175, 0.7167, 0.1079], ["Zr", 0.5546, 0.6121, 0.333], ["Al", 0.569, 0.623, 0.6299], ["O", 0.6312, 0.9269, 0.9884], ["Zr", 0.0341, 0.3531, 0.9326], ["O", 0.2219, 0.3875, 0.2241], ["O", 0.3816, 0.8687, 0.0646], ["O", 0.9082, 0.9699, 0.345], ["O", 0.9039, 0.6335, 0.7255], ["Al", 0.8105, 0.632, 0.4002], ["O", 0.5861, 0.322, 0.5387], ["Zr", 0.5819, 0.1511, 0.5408], ["Al", 0.4231, 0.8094, 0.6718], ["Zr", 0.8613, 0.1277, 0.8234], ["O", 0.4287, 0.9635, 0.3688], ["O", 0.032, 0.1427, 0.209], ["O", 0.1429, 0.2815, 0.8169], ["O", 0.9394, 0.604, 0.482], ["Al", 0.6888, 0.4284, 0.509], ["Al", 0.2173, 0.6377, 0.9854], ["O", 0.358, 0.4454, 0.6586], ["Zr", 0.9804, 0.7016, 0.1301], ["Al", 0.1278, 0.2563, 0.4662], ["O", 0.738, 0.1693, 0.6969], ["Al", 0.1759, 0.1372, 0.8874], ["O", 0.3031, 0.1037, 0.8178], ["O", 0.1812, 0.2296, 0.017], ["O", 0.9331, 0.2985, 0.7558], ["Zr", 0.7569, 0.0494, 0.3299], ["O", 0.6741, 0.6449, 0.1974], ["O", 0.4014, 0.1724, 0.5329], ["O", 0.192, 0.1518, 0.3776], ["Al", 0.4953, 0.8594, 0.9527], ["Al", 0.7498, 0.7816, 0.2187], ["O", 0.8364, 0.8294, 0.5868], ["O", 0.0397, 0.3771, 0.417], ["Al", 0.7736, 0.8561, 0.9583], ["O", 0.1875, 0.7885, 0.9581], ["O", 0.0015, 0.1966, 0.5432], ["O", 0.4703, 0.4828, 0.2671], ["O", 0.8556, 0.5881, 0.0589], ["Al", 0.0658, 0.2252, 0.6916], ["Al", 0.6243, 0.3482, 0.0084], ["Zr", 0.9732, 0.7375, 0.6104], ["Al", 0.112, 0.4768, 0.1691], ["Al", 0.2196, 0.9059, 0.067], ["Al", 0.7296, 0.5242, 0.1139], ["O", 0.5257, 0.106, 0.7161], ["O", 0.6773, 0.9944, 0.4968], ["O", 0.2711, 0.5544, 0.8742], ["Zr", 0.0735, 0.9783, 0.2877], ["Al", 0.6925, 0.8436, 0.5362], ["O", 0.8731, 0.7123, 0.2832], ["O", 0.5225, 0.0354, 0.1592], ["Al", 0.343, 0.313, 0.577], ["O", 0.8424, 0.2233, 0.3405], ["O", 0.7316, 0.7206, 0.8969], ["O", 0.5716, 0.7821, 0.6224], ["O", 0.3248, 0.4004, 0.4477], ["O", 0.0405, 0.0903, 0.7793], ["Al", 0.5165, 0.1761, 0.2252], ["Zr", 0.8426, 0.4609, 0.7218], ["O", 0.0807, 0.8311, 0.7071], ["O", 0.9606, 0.4922, 0.8664], ["O", 0.8313, 0.8301, 0.0997], ["Zr", 0.2052, 0.1968, 0.1816], ["O", 0.7135, 0.5078, 0.3779], ["O", 0.7016, 0.1255, 0.9178], ["Zr", 0.0495, 0.8822, 0.8672], ["Zr", 0.3027, 0.0208, 0.4602], ["O", 0.5226, 0.5916, 0.7773], ["O", 0.5903, 0.3226, 0.8627], ["O", 0.602, 0.1602, 0.3544], ["O", 0.4831, 0.5853, 0.4993], ["O", 0.5131, 0.709, 0.9839]]}, "structure_after_r2scan": {"lattice_angstrom": [[11.399, -0.252, 0.045], [-0.252, 10.917, 0.068], [0.045, 0.068, 11.648]], "sites_fractional": [["O", 0.7975, 0.39, 0.1706], ["O", 0.235, 0.0193, 0.1855], ["O", 0.6601, 0.8943, 0.2697], ["O", 0.4481, 0.8828, 0.81], ["Al", 0.0765, 0.5445, 0.4029], ["Al", 0.5066, 0.9113, 0.2581], ["Al", 0.6417, 0.0818, 0.0563], ["Al", 0.3263, 0.5433, 0.5419], ["O", 0.0852, 0.8477, 0.1487], ["O", 0.7702, 0.1073, 0.1486], ["O", 0.1976, 0.5892, 0.4821], ["Al", 0.6078, 0.2066, 0.7941], ["O", 0.7276, 0.5078, 0.848], ["O", 0.0749, 0.352, 0.1043], ["O", 0.5766, 0.2382, 0.0954], ["Zr", 0.9, 0.2537, 0.1574], ["Al", 0.362, 0.3789, 0.3187], ["O", 0.6015, 0.4875, 0.0277], ["O", 0.3834, 0.2312, 0.2683], ["Al", 0.4156, 0.0242, 0.7304], ["O", 0.0797, 0.5672, 0.0313], ["Al", 0.9195, 0.288, 0.4638], ["O", 0.829, 0.3742, 0.544], ["Al", 0.3596, 0.546, 0.7723], ["O", 0.0682, 0.5804, 0.2541], ["O", 0.6815, 0.5163, 0.6216], ["Al", 0.8513, 0.6292, 0.8844], ["O", 0.9486, 0.758, 0.9296], ["O", 0.3438, 0.6649, 0.6642], ["O", 0.3671, 0.9287, 0.6126], ["O", 0.9158, 0.2502, 0.9762], ["O", 0.7044, 0.7287, 0.433], ["O", 0.8608, 0.9731, 0.8938], ["Al", 0.6096, 0.6031, 0.9071], ["O", 0.1949, 0.2563, 0.615], ["O", 0.1561, 0.8963, 0.4176], ["O", 0.1601, 0.0244, 0.959], ["O", 0.4583, 0.7523, 0.2499], ["O", 0.2801, 0.611, 0.102], ["Al", 0.4046, 0.7074, 0.1123], ["Zr", 0.5573, 0.6167, 0.3426], ["Al", 0.5658, 0.6091, 0.6373], ["O", 0.6278, 0.9262, 0.994], ["Zr", 0.0492, 0.3853, 0.9257], ["O", 0.236, 0.3963, 0.2404], ["O", 0.3713, 0.86, 0.0577], ["O", 0.9025, 0.9474, 0.3253], ["O", 0.8817, 0.636, 0.7146], ["Al", 0.8176, 0.626, 0.3972], ["O", 0.5774, 0.3009, 0.5278], ["Zr", 0.5544, 0.1254, 0.5041], ["Al", 0.4289, 0.8002, 0.6773], ["Zr", 0.8579, 0.1543, 0.8404], ["O", 0.4421, 0.9754, 0.3822], ["O", 0.0389, 0.1387, 0.2032], ["O", 0.1489, 0.2674, 0.8406], ["O", 0.9517, 0.6159, 0.4713], ["Al", 0.687, 0.413, 0.5079], ["Al", 0.2034, 0.6453, 0.9683], ["O", 0.359, 0.4364, 0.6651], ["Zr", 0.9689, 0.697, 0.1167], ["Al", 0.1342, 0.2552, 0.4756], ["O", 0.7437, 0.2609, 0.7404], ["Al", 0.2387, 0.16, 0.906], ["O", 0.3292, 0.1189, 0.7977], ["O", 0.2908, 0.2301, 0.0307], ["O", 0.958, 0.3085, 0.7551], ["Zr", 0.7661, 0.0507, 0.3244], ["O", 0.6632, 0.6433, 0.1974], ["O", 0.3823, 0.1532, 0.543], ["O", 0.1871, 0.1404, 0.3868], ["Al", 0.4916, 0.8547, 0.9537], ["Al", 0.7514, 0.782, 0.2193], ["O", 0.8409, 0.8504, 0.5936], ["O", 0.0502, 0.3786, 0.4189], ["Al", 0.7706, 0.8597, 0.9632], ["O", 0.1806, 0.799, 0.9473], ["O", 0.0027, 0.1927, 0.5487], ["O", 0.4738, 0.4806, 0.2776], ["O", 0.8382, 0.5907, 0.0423], ["Al", 0.0692, 0.2143, 0.7008], ["Al", 0.5566, 0.3416, 0.9886], ["Zr", 0.9679, 0.7447, 0.611], ["Al", 0.1543, 0.4988, 0.1579], ["Al", 0.2172, 0.9139, 0.0617], ["Al", 0.7253, 0.5173, 0.1216], ["O", 0.5525, 0.0975, 0.6943], ["O", 0.6824, 0.996, 0.4891], ["O", 0.2483, 0.5387, 0.871], ["Zr", 0.0738, 0.9716, 0.2806], ["Al", 0.6999, 0.8435, 0.5404], ["O", 0.8694, 0.6942, 0.2686], ["O", 0.5182, 0.0327, 0.1582], ["Al", 0.3428, 0.2979, 0.5929], ["O", 0.8601, 0.2151, 0.3433], ["O", 0.7188, 0.7271, 0.8918], ["O", 0.5766, 0.7759, 0.6256], ["O", 0.321, 0.384, 0.4629], ["O", 0.0111, 0.0786, 0.7695], ["Al", 0.5144, 0.1774, 0.2228], ["Zr", 0.8263, 0.4401, 0.7248], ["O", 0.0772, 0.8343, 0.7136], ["O", 0.9472, 0.5016, 0.8575], ["O", 0.8286, 0.8335, 0.1], ["Zr", 0.2113, 0.2107, 0.1772], ["O", 0.7071, 0.5048, 0.3844], ["O", 0.6802, 0.1432, 0.916], ["Zr", 0.0419, 0.9084, 0.8612], ["Zr", 0.2905, 0.0025, 0.4594], ["O", 0.5124, 0.5897, 0.7847], ["O", 0.5163, 0.3112, 0.8531], ["O", 0.6105, 0.1612, 0.3386], ["O", 0.4807, 0.5851, 0.5053], ["O", 0.5011, 0.6961, 0.9901]]}, "run_times": ["r²SCAN and HSE06 on the channel's crystal in our DFT code (8 atoms): 8 s on 16 vCPUs (Intel Xeon).", "melt, quench and vibrations of the glass with PET-MAD, 6 runs (114 atoms): 2,028 to 2,134 s each on 4 vCPUs (AMD EPYC).", "r²SCAN relaxation of the glass in our DFT code, 6 runs (114 atoms): 77 to 222 s each on 16 vCPUs (AMD EPYC, Intel Xeon).", "levels of the glass in our DFT code, once with HSE06 and twice with dielectric-dependent PBE0, 6 runs (114 atoms): 200 to 488 s each on 16 vCPUs (AMD EPYC, Intel Xeon).", "melt and quench of the insulator on the channel with PET-MAD, 10 runs (286 atoms): 795 to 2,167 s each on 16 vCPUs (AMD EPYC, Intel Xeon).", "r²SCAN relaxation of the stack in our DFT code, 10 runs (382 atoms): 193 to 562 s each on 16 vCPUs (AMD EPYC, Intel Xeon)."]}